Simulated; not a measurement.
{"formula": "Ba3InS4Cl", "space_group": "I4/mcm", "property": "phonon spectrum", "method": {"name": "harmonic phonons by finite displacements in r²SCAN+rVV10", "program": "The DFT code for the forces and phonopy 4.13 for the interpolation, with our own scripts for the force constants and sums", "known_error": "In our tests of r²SCAN on insulators without moments, the highest optical frequency at Γ, without any longitudinal shift, was typically 1.3% from the measured one (91 crystals) and the entropy at 298 K 1.2% (62), with nine in ten within about 6 and 4%, but one soft polar mode was 30% too low."}, "notes": ["The force constants are from frozen waves at 4 distinct wavevectors, on a superlattice that is at least 16 Å across.", "The LO–TO splitting is from Born charges and ε∞ found by perturbation theory with r²SCAN.", "The optical frequencies at Γ are without the shift of the longitudinal modes.", "The sums over the modes are given whether or not the crystal survives to each temperature, and leave out anharmonicity and thermal expansion.", "An instability between the calculated wavevectors could be missed, as could a weak one to a uniform strain.", "The Debye temperature is that of a Debye spectrum with the same mean frequency, and can lie far from the usual one, which rests on the sound waves.", "The dispersion's lines are in the reciprocal axes of the conventional cell, and run from Γ up to the wave that doubles the primitive cell. A point with * is interpolated, which is least sure for the lowest branches, and can make a real mode imaginary. At ζ = 0 the longitudinal modes have their shift for that direction.", "Wavevectors q are in the reciprocal axes of the conventional cell.", "The remaining notes are on the crystal's structure and ground state.", "The gap in r²SCAN+rVV10 is typically 20 to 30% too narrow, by our tests."], "values": {"has_imaginary_modes": false, "highest_frequency_cm-1": 379, "optical_frequencies_at_gamma_cm-1": [44, 46, 53, 53, 56, 56, 60, 60, 63, 77, 80, 80, 83, 94, 96, 100, 108, 111, 111, 113, 115, 115, 119, 120, 120, 122, 122, 122, 136, 136, 136, 148, 155, 157, 170, 175, 175, 177, 177, 188, 188, 190, 198, 328, 328, 341, 341, 347, 354, 358, 358], "highest_longitudinal_frequency_at_gamma_cm-1": 379, "frequencies_at_zone_boundary_cm-1": {"q = (0, 0, 1)": [20, 44, 44, 48, 48, 51, 61, 62, 62, 74, 77, 77, 78, 82, 82, 83, 97, 97, 102, 102, 102, 103, 109, 114, 114, 117, 118, 119, 126, 126, 127, 133, 138, 138, 138, 161, 165, 172, 172, 180, 180, 180, 185, 194, 194, 206, 328, 328, 342, 342, 344, 362, 366, 376], "q = (1/2, 1/2, 0)": [32, 39, 49, 51, 56, 56, 57, 63, 67, 68, 68, 70, 70, 76, 78, 92, 92, 98, 100, 101, 103, 105, 109, 110, 110, 114, 117, 120, 129, 130, 138, 140, 140, 140, 141, 141, 152, 158, 175, 181, 184, 184, 189, 195, 202, 204, 327, 328, 344, 345, 346, 355, 359, 370], "q = (1/2, 0, 1/2)": [40, 40, 44, 44, 51, 51, 61, 61, 67, 67, 74, 74, 76, 76, 82, 82, 92, 92, 95, 95, 102, 102, 110, 110, 121, 121, 123, 123, 124, 124, 132, 132, 139, 139, 152, 152, 159, 159, 178, 178, 181, 181, 194, 194, 199, 199, 328, 328, 344, 344, 356, 356, 362, 362]}, "dispersion_cm-1": {"(ζ, 0, 0)": {"ζ = 0": [0, 0, 0, 44, 46, 53, 53, 56, 56, 60, 63, 66, 77, 80, 80, 83, 94, 96, 100, 108, 111, 113, 114, 115, 115, 119, 120, 120, 122, 122, 128, 136, 136, 148, 155, 157, 166, 170, 175, 175, 177, 188, 188, 190, 198, 206, 328, 328, 341, 347, 354, 358, 358, 364], "ζ = 1/2*": [37, 42, 43, 46, 51, 58, 61, 61, 66, 67, 70, 74, 76, 78, 81, 84, 85, 89, 92, 97, 103, 104, 110, 113, 117, 121, 124, 124, 127, 128, 130, 135, 135, 139, 145, 153, 160, 166, 176, 177, 178, 185, 191, 195, 197, 202, 327, 328, 345, 345, 350, 359, 360, 365], "ζ = 1": [20, 44, 44, 48, 48, 51, 61, 62, 62, 74, 77, 77, 78, 82, 82, 83, 97, 97, 102, 102, 102, 103, 109, 114, 114, 117, 118, 119, 126, 126, 127, 133, 138, 138, 138, 161, 165, 172, 172, 180, 180, 180, 185, 194, 194, 206, 328, 328, 342, 342, 344, 362, 366, 376]}, "(ζ, ζ, 0)": {"ζ = 0": [0, 0, 0, 44, 46, 53, 53, 56, 56, 60, 63, 66, 77, 80, 80, 83, 94, 96, 100, 108, 111, 113, 114, 115, 115, 119, 120, 120, 122, 122, 128, 136, 136, 148, 155, 157, 166, 170, 175, 175, 177, 188, 188, 190, 198, 206, 328, 328, 341, 347, 354, 358, 358, 364], "ζ = 1/4*": [28, 32, 42, 44, 49, 51, 55, 58, 61, 70, 72, 73, 74, 77, 81, 82, 90, 94, 98, 101, 102, 106, 111, 111, 112, 119, 120, 122, 123, 134, 134, 136, 139, 142, 145, 153, 155, 166, 179, 181, 181, 185, 186, 193, 197, 208, 328, 328, 342, 346, 350, 356, 358, 368], "ζ = 1/2": [32, 39, 49, 51, 56, 56, 57, 63, 67, 68, 68, 70, 70, 76, 78, 92, 92, 98, 100, 101, 103, 105, 109, 110, 110, 114, 117, 120, 129, 130, 138, 140, 140, 140, 141, 141, 152, 158, 175, 181, 184, 184, 189, 195, 202, 204, 327, 328, 344, 345, 346, 355, 359, 370]}, "(0, 0, ζ)": {"ζ = 0": [0, 0, 0, 46, 53, 53, 56, 56, 56, 60, 60, 63, 77, 80, 80, 83, 94, 96, 102, 108, 111, 111, 113, 115, 115, 119, 120, 120, 122, 122, 122, 136, 136, 148, 155, 155, 170, 175, 175, 177, 177, 188, 188, 190, 194, 198, 328, 328, 341, 341, 354, 358, 358, 379], "ζ = 1/2*": [28, 28, 40, 46, 52, 52, 52, 59, 59, 62, 66, 66, 75, 82, 82, 83, 100, 103, 104, 104, 104, 108, 108, 110, 113, 119, 119, 121, 124, 124, 128, 137, 137, 144, 146, 155, 166, 173, 173, 179, 179, 186, 188, 191, 191, 204, 328, 328, 342, 342, 347, 360, 363, 377], "ζ = 1": [20, 44, 44, 48, 48, 51, 61, 62, 62, 74, 77, 77, 78, 82, 82, 83, 97, 97, 102, 102, 102, 103, 109, 114, 114, 117, 118, 119, 126, 126, 127, 133, 138, 138, 138, 161, 165, 172, 172, 180, 180, 180, 185, 194, 194, 206, 328, 328, 342, 342, 344, 362, 366, 376]}}, "density_of_states": {"bin_width_cm-1": 20, "percent_of_modes": [0, 3, 10, 13, 9, 12, 13, 7, 6, 9, 2, 0, 0, 0, 0, 0, 4, 7, 4]}, "mean_frequency_cm-1": 148, "mean_frequency_by_element_cm-1": {"Ba": 83, "In": 139, "S": 199, "Cl": 143}, "debye_temperature_of_the_mean_frequency_K": 283, "widest_gap_cm-1": 119, "branch_groups": [{"branches": 46, "range_cm-1": [0, 208], "kinetic_energy_percent": {"Ba": 39, "S": 37, "Cl": 13, "In": 11}}, {"branches": 2, "range_cm-1": [327, 328], "kinetic_energy_percent": {"S": 86, "In": 13}}, {"branches": 6, "range_cm-1": [341, 379], "kinetic_energy_percent": {"S": 89}}], "zero_point_energy_meV_per_atom": 27.4, "vibrational_free_energy_meV_per_atom": {"50 K": 26, "100 K": 21, "200 K": -3, "298 K": -39, "600 K": -190, "1000 K": -449}, "vibrational_entropy_J_per_K_mol_atoms": {"50 K": 6.1, "100 K": 15.8, "200 K": 29.7, "298 K": 38.9, "600 K": 55.8, "1000 K": 68.4}, "isochoric_heat_capacity_J_per_K_mol_atoms": {"50 K": 10.2, "100 K": 17.5, "200 K": 22.2, "298 K": 23.6, "600 K": 24.6, "1000 K": 24.8}, "isochoric_specific_heat_at_298_K_J_per_g_K": 0.307, "mean_on_site_force_constant_N_per_m": {"Ba": 67, "In": 185, "S": 94, "Cl": 49}, "rms_displacement_along_one_axis_at_298_K_Å": {"Ba": 0.115, "In": 0.096, "S": 0.121, "Cl": 0.16}, "rms_displacement_along_one_axis_at_0_K_Å": {"Ba": 0.042, "In": 0.039, "S": 0.059, "Cl": 0.066}, "rms_displacement_by_axis_at_298_K_Å": {"Ba": {"c": 0.124, "perpendicular to c": 0.109}, "In": {"c": 0.081, "perpendicular to c": 0.103}, "S": {"c": 0.104, "perpendicular to c": 0.128}, "Cl": {"c": 0.234, "perpendicular to c": 0.104}}}, "structure": {"cell": {"a": 8.335, "c": 14.435}, "sites": [["Ba", "4a", 0, 0, 0.25], ["Ba", "8h", 0.1533, 0.6533, 0], ["In", "4b", 0, 0.5, 0.25], ["S", "16l", 0.1597, 0.6597, 0.3574], ["Cl", "4c", 0, 0, 0]], "relaxed_in": "r²SCAN+rVV10", "starting_structure": "a measured one from the Crystallography Open Database"}, "ground_state": {"method": "r²SCAN+rVV10", "program": "dft", "energy_above_hull_meV_per_atom": 0, "magnetic_order": "none"}, "notes_on_the_results": {"notes": ["The zone's boundary is listed only where a wave doubles the cell. The softest mode there has 53% of its kinetic energy on Cl, 25% on S and 22% on Ba. Cl moves furthest."]}, "run_times": {"this_property": ["r²SCAN+rVV10 single point (18 atoms, 4×4×4 k-mesh): 18 s on 4 vCPUs (AMD EPYC).", "r²SCAN+rVV10 single point, 41 runs: from 14 s (18 atoms, 4×4×4 k-mesh) to 41 s (36 atoms, 32 k-points) on 16 vCPUs (AMD EPYC), summing to 19 min.", "r²SCAN DFPT permittivity and Born charges with their ground state (18 atoms, 16 k-points, further k-points of its own for the field's response): 18 s on 16 vCPUs (Intel Xeon).", "phonopy, phonon spectrum and thermal properties from given force constants (18 atoms): 3 s on 4 vCPUs (AMD EPYC).", "phonopy, phonon density of states from given force constants (18 atoms): 2 s on 4 vCPUs (AMD EPYC).", "phonopy, phonon dispersion from given force constants (18 atoms): 2 s on 4 vCPUs (AMD EPYC).", "Together these used 5.1 vCPU-hours."]}}